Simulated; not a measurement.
{"formula": "NaCuIrBr6", "space_group": "P-31c", "property": "magnetic ground state among collinear orders", "method": {"name": "r²SCAN+rVV10", "program": "dft", "known_error": "On oxides and halides that come out as metals without a U in our tests, it told rightly whether a magnet has a net moment or is an antiferromagnet in 25 of 44, and gave moments to 32 of 38 that have no magnetic order. Its competing phases and elements may have used any of our builds. Put on one zero, their energies agreed within 0.13 meV per atom in nine of ten, but about one magnetic run in fifty ended in another state."}, "notes": ["The moments are spins alone, and a site's is that within a sphere whose radius is about 0.4 of its atom's shortest bond.", "The values with spin–orbit coupling rest on a further run, with no atom moved and the spins started along c. All the others leave it out.", "r²SCAN binds monovalent Cu in halides too weakly against divalent Cu and the metal, by 0.3 to 0.5 eV for each Cu atom in our tests against measurement. So it makes the real CuCl, CuBr and CuI unstable, and halides with less Cu too stable.", "Without a U, r²SCAN+rVV10 can turn an insulating oxide or halide with moments into a metal.", "r²SCAN+rVV10 can give a metal moments that are too large, or that the real one lacks, and can choose the wrong order."], "caution": "Some of these results are doubtful; see the notes after them.", "structure": {"cell": {"a": 6.536, "c": 12.507}, "sites": [["Na", "2b", 0, 0, 0], ["Cu", "2c", "1/3", "2/3", 0.25], ["Ir", "2d", "2/3", "1/3", 0.25], ["Br", "12i", 0.0105, 0.3666, 0.6365]], "relaxed_in": "r²SCAN+rVV10", "starting_structure": "a calculated one from the Alexandria database"}, "values": {"magnetic_order": "ferromagnetic", "kind_of_order_is_decided_in_this_method": true, "net_moment_μB_per_formula_unit": 1.0, "magnetisation_T": 0.05, "site_moments_μB": {"Cu": 0.43, "Ir": 0.13, "Br": 0.05}, "spin_polarisation_at_fermi_level_percent": -100, "whole_band_gap_of_the_insulating_spin_eV": 2.13, "with_spin_orbit": {"sizes_of_spin_moments_μB": {"Cu": 0.41}, "net_spin_moment_μB_per_formula_unit": 0.94}, "without_it_on_the_same_k_points": {"sizes_of_spin_moments_μB": {"Cu": 0.43}, "net_spin_moment_μB_per_formula_unit": 1.0}, "list_of_orders": [{"order": "parallel spins", "energy_meV_per_magnetic_atom": 0}, {"order": "spins opposed in none of the Cu–Cu pairs at 6.54 Å and half at 7.30 Å", "energy_meV_per_magnetic_atom": 7.5}, {"order": "spins opposed in 2/3 of the Cu–Cu pairs at 6.54 Å and 1/3 at 7.30 Å", "energy_meV_per_magnetic_atom": 14.4}, {"order": "spins opposed in none of the Cu–Cu pairs at 6.54 Å and all at 7.30 Å", "energy_meV_per_magnetic_atom": 16.5}]}, "ground_state": {"method": "r²SCAN+rVV10", "program": "dft", "energy_above_hull_meV_per_atom": 62}, "notes_on_the_results": {"notes": ["By their coarse meshes of k-points, the list's energies can be several meV off.", "The polarisation is averaged over about 0.1 eV, and is negative since it favours the minority spin.", "This is the lowest state found from 14 collinear starts. The list's distances and energies, per Cu, are from rougher runs with fewer k-points, on the structure relaxed from parallel spins. With the full k-points, and relaxed only where that promised a gain, the best other state lies 7.6 meV per Cu higher. The list leaves out further states, from +21 up.", "The Cu ions lie on a symmetry axis and, by a rough count from the net moment, may have their d level partly filled. Uniform strains that split it led to no clearly lower state, but no run started from a Jahn–Teller distortion that alternates from ion to ion. So r²SCAN+rVV10 could have missed a gap that needs such a distortion, or an order of the orbitals or charges.", "It is a half-metal, with its gap in the majority spin."]}}